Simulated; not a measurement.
{"material": "amorphous B₅₀Si₅₀ at 2.318 g/cm³", "nominal_atomic_percent": {"B": 50.0, "Si": 50.0}, "how_its_cells_were_made": "Learned potentials (NEPs) cooled 6 melts of about 100 atoms (starting temperature 2300 to 2600 K) at 4.9 to 21 K/ps, at the stated density. Of several coolings of each, the amorphous one of lowest energy was annealed by the learned potential PET-MAD. The amorphous ones were 6 from NEP89. VASP, in r²SCAN+rVV10 without spin, then relaxed each glass's atoms at 0 K. Springs hindered gas molecules from forming while it was hot. The density is an input. So fast a quench leaves far more dangling bonds than a real film has, and the composition may really crystallise or unmix.", "cell": "Number 2 of 6. One cell's values scatter about the glass's.", "atoms_in_the_cell": {"B": 50, "Si": 50}, "structure": {"method": "A learned potential's quench, last relaxed in r²SCAN+rVV10 by our DFT code.", "cubic_cell_side_angstrom": 11.169, "positions_angstrom": {"B": [[3.66, 1.16, 10.87], [7.79, 6.95, 4.2], [10.66, 9.12, 1.95], [7.61, 4.79, 7.53], [0.06, 9.32, 6.44], [9.2, 5.18, 8.18], [7.84, 0.19, 7.77], [6.86, 2.62, 11.14], [10.77, 11.0, 6.17], [8.96, 0.37, 9.13], [1.71, 6.43, 10.04], [6.21, 8.67, 2.13], [0.9, 8.02, 10.24], [10.34, 3.52, 10.84], [5.39, 1.75, 10.45], [8.71, 3.48, 8.06], [9.01, 0.15, 6.24], [2.17, 5.48, 8.78], [4.85, 0.54, 0.84], [9.91, 3.8, 9.2], [3.81, 2.85, 10.55], [9.63, 9.62, 5.6], [0.72, 6.66, 0.23], [9.32, 9.86, 9.84], [0.49, 10.6, 7.71], [5.47, 3.56, 10.58], [6.43, 6.26, 3.42], [7.84, 11.14, 1.43], [6.42, 7.98, 3.7], [6.25, 4.1, 0.91], [1.65, 7.09, 1.71], [9.83, 2.16, 0.62], [0.65, 8.28, 0.87], [7.62, 9.64, 2.17], [6.95, 2.74, 1.78], [5.5, 3.53, 2.39], [0.36, 2.3, 0.07], [8.92, 8.57, 8.53], [6.98, 3.19, 7.74], [10.64, 11.02, 9.26], [2.27, 0.25, 10.42], [0.39, 2.86, 9.57], [10.16, 0.61, 7.67], [9.33, 0.86, 1.53], [0.57, 0.68, 10.35], [6.57, 1.14, 0.92], [10.95, 0.88, 0.76], [9.85, 8.34, 6.94], [7.86, 9.97, 8.87], [5.37, 7.22, 2.43]], "Si": [[1.48, 1.96, 1.76], [7.95, 9.49, 6.81], [0.68, 0.66, 4.57], [10.17, 6.33, 6.7], [8.28, 1.55, 4.87], [6.18, 1.37, 8.32], [1.0, 3.41, 6.11], [5.32, 1.59, 2.54], [3.91, 5.11, 7.81], [6.61, 3.08, 5.7], [6.18, 6.89, 10.17], [4.66, 7.16, 6.7], [4.15, 4.15, 0.97], [2.64, 10.56, 4.05], [9.0, 8.87, 3.63], [4.1, 8.87, 8.42], [4.09, 0.91, 7.3], [8.45, 6.74, 9.22], [10.47, 5.27, 0.72], [1.2, 3.51, 3.7], [5.96, 8.81, 5.52], [9.13, 9.16, 0.62], [6.87, 5.88, 5.82], [2.66, 6.81, 5.5], [3.11, 5.12, 3.94], [10.26, 4.42, 2.93], [6.13, 9.25, 9.67], [9.75, 6.24, 4.34], [2.99, 0.13, 1.6], [3.51, 6.31, 1.94], [1.4, 8.71, 4.99], [3.29, 7.64, 10.19], [2.25, 9.36, 0.18], [10.95, 8.97, 8.79], [0.31, 7.68, 3.21], [2.48, 10.76, 8.43], [6.67, 6.05, 1.21], [1.21, 5.68, 6.98], [8.56, 2.28, 10.05], [3.09, 2.97, 7.06], [2.34, 3.46, 9.26], [4.52, 10.69, 5.47], [10.52, 2.54, 7.6], [6.0, 10.07, 0.74], [8.69, 6.82, 0.38], [8.75, 2.53, 2.69], [10.9, 11.06, 2.49], [5.85, 4.72, 8.99], [5.42, 4.55, 4.13], [6.03, 0.99, 4.6]]}}, "density": {"method": "It's an input.", "g_per_cm3": 2.32}, "pressure": {"method": "The static pressure at that density, in r²SCAN+rVV10 by our DFT code.", "known_error": "It was within 1.5 GPa of VASP's in 19 films. It depends on the quench, and isn't a prediction of a deposited film's stress.", "gpa": -5.4}, "thermal_conductivity": {"method": "Calculated by the harmonic theory of Allen and Feldman, in r²SCAN+rVV10 without spin, by our plane-wave PAW DFT code. That relaxed the cell's atoms again at its volume, to 0.003 eV/Å, and found its force constants by perturbation theory, at 500 eV and the k-point (¼, ¼, ¼). They were interpolated to 4×4×4 wavevectors. The long-ranged forces of the Born charges are left out in this cell, where the filled and empty levels at that k-point, which may be a defect's, lie within 0.5 eV, and the levels there are smeared by 0.05 eV. A mode's diffusivity sums its couplings to the others by the heat flux, and we gave that sum's delta function a Gaussian's standard deviation of 1.3 meV, which is four spacings of the lower half of the modes. The modes have Bose–Einstein statistics, and the structure is frozen at every temperature. Anharmonicity, the long free paths of sound waves, any electrons' heat and a film's interfaces are left out.", "known_error": "It failed its check, and can read far too low. For 17 films of silicon nitride, silicon and carbon at room temperature, it gave a median 0.7 of the measured value, and 0.4 to 1.0 for eight in ten. It told them apart no better than one constant does. Hydrogenated silicon came out at a third of the measured value, and a bulk diamond-like carbon at under a tenth. Three carbon films read 0.8 to 1.5 at room temperature, and 0.4 to 0.9 at 100 K.", "cautions": ["Some of these results are doubtful; see the notes after them."], "at_300_k_w_per_m_k": 0.734, "along_x_y_and_z_at_300_k_w_per_m_k": [0.757, 0.76, 0.686], "by_temperature_w_per_m_k": {"100 K": 0.388, "150 K": 0.543, "200 K": 0.638, "250 K": 0.696, "300 K": 0.734, "400 K": 0.778, "500 K": 0.801, "600 K": 0.814}, "notes_on_the_results": {"cautions": ["In this cell, halving or doubling the Gaussian changes the value at 100 K by 11%."]}}, "run_times": ["r²SCAN+rVV10 relaxation, perturbation theory and Allen–Feldman sums in our DFT code (100 atoms): 498 s on 16 vCPUs (AMD EPYC)."]}